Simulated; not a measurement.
{"formula": "EuAu5", "space_group": "P6/mmm", "property": "orbital make-up of the electronic states", "method": {"name": "r²SCAN, with Löwdin's projections of the states", "program": "our DFT code", "known_error": "In our tests on 61 crystals, our DFT code and VASP agreed within 0.05 eV on a centre and 1 point on a share nine times in ten, but another choice of orbitals often changes a share by 10 to 60% of itself, and typically moves a centre by 0.1 eV, or by 0.3 for an early metal's d and 0.7 for a metal's p."}, "notes": ["Our DFT code projects the states on free atoms' orbitals, made orthogonal by Löwdin's method, and our own script averages over energy, so counts and shares are approximate.", "A shell's centre is the mean energy of the middle 80% of its filled states, over all its element's atoms, and its marks are the means around their 10% and 90% points. Its count includes its share of the bonds, so a formally empty shell has one too.", "Energies are from the Fermi level, and states are counted down to −12 eV, or −17 for Eu 5d. A shell may have gaps between its marks, so its centre is a mean and needn't be a level. Weight in a distant band can pull a mark far out, and the centre too.", "Densities of states are of both spins, and are converged to about 5%, except beside narrow peaks and in dips. Those at the Fermi level are averaged over about 0.1 eV, so beside a steep edge they take in its tail.", "The d shell of Eu is wide enough to take in part of the neighbours' states, so its weight in the filled states and at the Fermi level can be too high.", "These states are calculated without spin–orbit coupling, which would split Au 5d and Eu 4f.", "The remaining notes are on the crystal's structure and ground state.", "r²SCAN puts Eu's filled 4f levels too high, which narrows the gap of a compound of divalent Eu or closes it, and its volume can be 5% too small.", "r²SCAN can choose the wrong magnetic order in a metal."], "caution": "Some of these results are doubtful; see the notes after them.", "structure": {"cell": {"a": 5.6, "c": 4.642}, "sites": [["Eu", "1a", 0, 0, 0], ["Au", "2c", "1/3", "2/3", 0], ["Au", "3g", 0.5, 0, 0.5]], "relaxed_in": "r²SCAN", "starting_structure": "a measured one from the Crystallography Open Database"}, "values": {"filled_shells": {"Eu 5d": {"electrons_per_atom": 1.5, "centre_eV": -3.94, "lower_mark_eV": -7.0, "upper_mark_eV": -0.4}, "Eu 4f": {"electrons_per_atom": 6.9, "centre_eV": -0.33, "lower_mark_eV": -0.4, "upper_mark_eV": -0.3}, "Au 5d": {"electrons_per_atom": 9.7, "centre_eV": -4.69, "lower_mark_eV": -6.5, "upper_mark_eV": -2.9}}, "states_at_the_fermi_level_per_eV_per_atom": 0.41, "mean_states_per_eV_per_atom_in_ranges_from_the_fermi_level": {"−1.5 to 0 eV": 1.01, "−0.3 to 0 eV": 0.94, "0 to 0.3 eV": 0.43, "0 to 1.5 eV": 0.44}, "shares_at_the_fermi_level_percent": {"Eu 5d": 22, "Au 5d": 18, "Eu 4f": 17, "the rest": 43}, "states_at_the_fermi_level_per_eV_per_atom_of_its_element": {"Eu 5d": 0.55, "Eu 4f": 0.4, "Au 5d": 0.089}}, "ground_state": {"method": "r²SCAN", "program": "our DFT code", "energy_above_hull_meV_per_atom": 4, "magnetic_order": "ferromagnetic"}, "notes_on_the_results": {"notes": ["Within 1.5 eV of the Fermi level the density of states, per eV and atom and averaged over about 0.1 eV, is highest (5.64) at −0.35 eV. It stays above half of that from −0.42 to −0.23 eV. Within 1.5 eV of the Fermi level it is lowest (0.21) at the lower end of that range.", "The rest of the states lies in shells that aren't named, such as most elements' outer s, or in no orbital, as between the atoms. At the Fermi level it is so large that the named shells are a poor description. Most metals' empty p shells aren't projected on, so their neighbours' counts and shares take in part of that weight.", "The remaining notes are on the crystal's structure and ground state.", "Spin–orbit coupling takes the ground state's density of states at the Fermi level from 0.41 to 0.57 per eV per atom. So large a change may come from a sharp peak, and is then unreliable."]}, "run_times": {"this_property": ["Our DFT code, r²SCAN single point with density of states (6 atoms, 8×8×8 k-mesh, 14×14×14 k-mesh for the density of states, spin-polarised): 20 s on 16 vCPUs (AMD EPYC)."]}}